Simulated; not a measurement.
{"formula": "C32H22As2N4O2", "space_group": "P-1", "property": "orbital make-up of the electronic states", "method": {"name": "r²SCAN+rVV10, with Löwdin's projections of the states", "program": "our DFT code", "known_error": "In our tests on 61 crystals, our DFT code and VASP agreed within 0.05 eV on a centre and 1 point on a share nine times in ten, but another choice of orbitals often changes a share by 10 to 60% of itself, and typically moves a centre by 0.1 eV, or by 0.3 for an early metal's d and 0.7 for a metal's p."}, "notes": ["Our DFT code projects the states on free atoms' orbitals, made orthogonal by Löwdin's method, and our own script averages over energy, so counts and shares are approximate.", "A shell's centre is the mean energy of the middle 80% of its filled states, over all its element's atoms, and its marks are the means around their 10% and 90% points. Its count includes its share of the bonds, so a formally empty shell has one too.", "What a shell has below the lowest energy that is counted, as in the 2s bands of N, O and F, is left out, so its count can be short.", "Energies are from the valence-band top, and states are counted down to −12 eV, or −17 for As 4s. A shell may have gaps between its marks, so its centre is a mean and needn't be a level. Weight in a distant band can pull a mark far out, and the centre too.", "The shares of the highest filled and the lowest empty state are means over any states that are degenerate with them. Those within 0.3 eV can differ, since a flatter band nearby can outweigh that state.", "The rest of the states lies in shells that aren't named, such as most elements' outer s, or in no orbital, as between the atoms.", "The remaining notes are on the crystal's structure and ground state.", "In a crystal of molecules, the gap in r²SCAN+rVV10 was typically 35 to 45% narrower than by G₀W₀ in our tests."], "values": {"filled_shells": {"C 2p": {"electrons_per_atom": 2.9, "centre_eV": -4.47, "lower_mark_eV": -9.5, "upper_mark_eV": -0.8}, "H 1s": {"electrons_per_atom": 0.7, "centre_eV": -5.53, "lower_mark_eV": -9.6, "upper_mark_eV": -2.4}, "As 4s": {"electrons_per_atom": 0.9, "centre_eV": -10.57, "lower_mark_eV": -14.6, "upper_mark_eV": -6.4}, "As 4p": {"electrons_per_atom": 1.9, "centre_eV": -4.58, "lower_mark_eV": -8.4, "upper_mark_eV": -2.1}, "O 2p": {"electrons_per_atom": 4.9, "centre_eV": -2.28, "lower_mark_eV": -5.7, "upper_mark_eV": -0.5}, "N 2p": {"electrons_per_atom": 3.6, "centre_eV": -3.16, "lower_mark_eV": -9.1, "upper_mark_eV": -0.3}}, "shares_within_0.3_eV_of_the_valence_band_top_percent": {"C 2p": 40, "N 2p": 34, "O 2p": 14, "H 1s": 2, "As 4p": 2, "the rest": 9}, "shares_within_0.3_eV_of_the_conduction_band_bottom_percent": {"C 2p": 69, "N 2p": 23, "As 4p": 2, "O 2p": 1, "the rest": 4}, "shares_of_the_highest_filled_state_percent": {"C 2p": 40, "N 2p": 33, "O 2p": 15, "As 4p": 2, "H 1s": 2, "the rest": 9}, "shares_of_the_lowest_empty_state_percent": {"C 2p": 68, "N 2p": 26, "As 4p": 1, "O 2p": 1, "the rest": 4}}, "structure": {"cell": {"a": 8.23, "b": 8.873, "c": 9.774, "alpha": 70.56, "beta": 72.34, "gamma": 73.68}, "sites": [["C", "2i", 0.0295, 0.3292, 0.1511], ["C", "2i", 0.0988, 0.2741, 0.2756], ["C", "2i", 0.1072, 0.0743, 0.1144], ["C", "2i", 0.1693, 0.1083, 0.3238], ["C", "2i", 0.1749, 0.0056, 0.2409], ["C", "2i", 0.1977, 0.1841, 0.5317], ["C", "2i", 0.2232, 0.0589, 0.4656], ["C", "2i", 0.2345, 0.1475, 0.6698], ["C", "2i", 0.2745, 0.6162, 0.1438], ["C", "2i", 0.2902, 0.5132, 0.284], ["C", "2i", 0.2884, 0.9007, 0.5414], ["C", "2i", 0.3229, 0.8768, 0.6787], ["C", "2i", 0.4038, 0.7051, 0.0593], ["C", "2i", 0.4335, 0.4964, 0.3391], ["C", "2i", 0.4348, 0.4194, 0.7481], ["C", "2i", 0.4512, 0.3136, 0.8873], ["H", "2i", 0.0336, 0.5438, 0.8847], ["H", "2i", 0.113, -0.0016, 0.0451], ["H", "2i", 0.1618, 0.6324, 0.1006], ["H", "2i", 0.2098, 0.2421, 0.7248], ["H", "2i", 0.229, 0.8759, 0.272], ["H", "2i", 0.3088, 0.7976, 0.4976], ["H", "2i", 0.3207, 0.4375, 0.7064], ["H", "2i", 0.3718, 0.7544, 0.7416], ["H", "2i", 0.3515, 0.2439, 0.9536], ["H", "2i", 0.3891, 0.7922, 0.9532], ["H", "2i", 0.442, 0.4176, 0.4496], ["As", "2i", 0.1105, 0.3947, 0.4072], ["O", "2i", 0.1005, 0.4983, 0.5714], ["N", "2i", 0.0335, 0.232, 0.0701], ["N", "2i", 0.2969, -0.0046, 0.7431]], "relaxed_in": "r²SCAN+rVV10", "starting_structure": "a measured one from the Crystallography Open Database"}, "ground_state": {"method": "r²SCAN+rVV10", "program": "our DFT code", "energy_above_hull_meV_per_atom": 271, "magnetic_order": "none"}, "notes_on_the_results": {"notes": ["The remaining notes are on the crystal's structure and ground state.", "Its volume ends 5% smaller than in the measured structure from which it began. The calculation leaves out thermal and zero-point expansion."]}, "run_times": {"this_property": ["Our DFT code, r²SCAN+rVV10 single point with density of states (62 atoms, 36 k-points, 392-point k-mesh for the density of states): 4.3 min on 16 vCPUs (Intel Xeon)."]}}